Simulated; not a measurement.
{"formula": "WSeS", "space_group": "P-6m2", "property": "point defect", "of": {"defect": "F on S's site"}, "method": {"name": "HSE06 supercell at one k-point, with the atoms held where r²SCAN+rVV10 left them after a search in PBEsol, and corrected for its size", "program": "VASP 6.6.1, with our DFT code for the band gap and the permittivities, and pydefect 0.10.1 for the correction", "known_error": "Twenty donors' levels were 0.13 eV from measured ones on average, but the eight deeper than 0.1 eV were 0.3 off and the worst 1.2."}, "notes": ["Charges from +1 to −1 were calculated, in a supercell of 54 atoms whose images lie 9.7 Å apart. There, at one mean-value k-point, away from Γ, VASP relaxed nine defect structures with PBEsol, and then, with r²SCAN+rVV10, the best at each charge that the defect held. A relaxation stops, often at its first step in the second functional, once it is predicted to gain under 4 meV more in the first or 8 meV in the second, and that gain is counted. One that runs out of steps may have up to 50 meV left. The size correction (after Kumagai and Oba) uses a static permittivity of 6.0 to 14.1 by axis.", "Only the nearest neighbours are listed, so longer bonds may be left out.", "The remaining notes are on the crystal's structure and ground state.", "With spin–orbit coupling a gap in r²SCAN+rVV10 is usually too narrow, so it needn't be nearer the real one than the gap without."], "caution": "The crystal's structure or ground state is in some doubt; see the notes after the results.", "values": {"host_band_gap_eV": 1.18, "stable_charges": [1, 0], "transition_levels": [{"charges": "+1/0", "above_valence_band_eV": 0.29, "below_conduction_band_eV": 0.88}]}, "structure": {"cell": {"a": 3.232, "c": 12.826}, "sites": [["W", "1a", 0, 0, 0], ["W", "1d", "1/3", "2/3", 0.5], ["Se", "2g", 0, 0, 0.3682], ["S", "2h", "1/3", "2/3", 0.1203]], "relaxed_in": "r²SCAN+rVV10", "starting_structure": "a calculated one from the Alexandria database"}, "ground_state": {"method": "r²SCAN+rVV10", "program": "our DFT code", "energy_above_hull_meV_per_atom": 13, "magnetic_order": "none"}, "notes_on_the_results": {"notes": ["VASP then ran HSE06 on three of the defect's structures and on the perfect cell, with the atoms held. Those are the states that were stable in r²SCAN or might become so, and the hybrid hasn't tested any other charge. The valence-band top is the perfect cell's highest level, moved by r²SCAN's step from its k-point to the true top, and the gap of 1.2 eV is HSE06's by our DFT code. These values leave out spin–orbit coupling, which narrows the ground state's gap by 0.11 eV.", "As the Fermi level rises through the gap, the defect's charge goes from +1 to 0. (+1/0) lies 0.29 eV above the valence-band top and 0.88 eV below the conduction-band bottom. No negative state was found to be stable in the gap (though the crossing (0/−1) lies only 0.16 eV inside the conduction band).", "Counting from the valence-band top, the study from r²SCAN+rVV10's energies, in the same gap, has (+1/0) at 0.37 eV.", "At a charge of +1, it has 3 W at 2.23 to 2.27 Å, where S had 3 W at 2.42 Å, and lies 0.3 Å off the site. At a charge of 0, with one unpaired electron and 78% of the atoms' spin on one W, it has 2 W at 2.15 to 2.17 Å, where S had 3 W at 2.42 Å (of which 1 W is now 2.82 Å away), and lies 0.4 Å off the site.", "The remaining notes are on the crystal's structure and ground state.", "The crystal's relaxation began in space group P3m1 with 6 atoms in the primitive cell, and ended within 0.03 Å of the higher symmetry of space group P-6m2.", "At its size, the gap in r²SCAN+rVV10 is typically 20 to 40% too narrow, by our tests, and can be under half the real one."]}, "run_times": {"this_property": ["Our DFT code, r²SCAN single point, 2 runs (6 atoms): 5 s (98 k-points) and 6 s (432 k-points) on 4 vCPUs (AMD EPYC).", "Our DFT code, r²SCAN single point with band energies, 3 runs (6 atoms): from 6 s (243 k-points, bands at 4 k-points) to 14 s (300 k-points, bands at 124 k-points) on 4 vCPUs (AMD EPYC), summing to 28 s.", "Our DFT code, HSE06 single point with band energies (6 atoms, 243 k-points, bands at 1 k-point): 45 s on 16 vCPUs (AMD EPYC).", "Our DFT code, HSE06 single point (6 atoms, 243 k-points): 25 s on 16 vCPUs (AMD EPYC).", "Our DFT code, r²SCAN DFPT Γ-point phonons, permittivity and Born charges with their ground state (6 atoms, 300 k-points, further k-points of its own for the field's response): 20 s on 16 vCPUs (AMD EPYC).", "pydefect, finite-size charge corrections, 10 runs: 2 to 3 s each on 4 vCPUs (Intel Xeon), summing to 22 s.", "Its runs, timed or not, include those on the perfect crystal, and the semilocal search for the defect's structures."]}}